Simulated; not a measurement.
{"formula": "MgCo6As3P", "space_group": "Amm2", "property": "relaxed structure and formation energy", "method": {"name": "r²SCAN", "program": "dft", "known_error": "On magnetic metals in our tests, it missed measured formation enthalpies by 0.08 eV per atom and volumes by 2% on average. Its competing phases and elements may have used any of our builds. Put on one zero, their energies agreed within 0.13 meV per atom in nine of ten, but about one magnetic run in fifty ended in another state."}, "notes": ["A learned potential took the relaxation's first steps, and DFT finished it. No distortion of lower symmetry was looked for, except any that an order of spins or orbitals brings, so the crystal may be unstable against one.", "The hull is built from a list of measured and predicted phases of these elements, in the same method. Most of those were relaxed by a learned potential and then loosely by DFT, which in a few left the potential's cell as it was.", "In our tests the cohesive energies of 22 transition metals missed by 0.4 eV per atom on average, and a compound carries its elements' errors in proportion.", "The states at the Fermi level are averaged over about 0.1 eV.", "A label such as Co1 counts that element's sites, in the structure's order.", "Our list of phases has no other structure of this formula, so none was compared.", "r²SCAN puts the magnetic metals Cr, Fe and Co too low in energy beside many of their compounds, so one that has been made can seem unstable, most of all where that element is among its competing phases. In our tests, the formation energies of CoSb, Co₂P, Zr₂Co, HfCo₂, FeGe, FeSi and Cr₃Si lay about 0.1 to 0.2 eV per atom above measured ones, but those of Pt's alloys with Cr or Fe (CrPt₃, FePt, FePt₃ and Fe₃Pt) lay about as far below.", "r²SCAN can give a metal moments that are too large, or that the real one lacks, and can choose the wrong order."], "caution": "Some of these results are doubtful; see the notes after them.", "values": {"formation_energy_eV_per_atom": -0.255, "energy_above_hull_meV_per_atom": 78, "cohesive_energy_eV_per_atom": 4.08, "band_gap_eV": 0.0, "states_at_fermi_level_per_eV_per_atom": 0.34, "unenhanced_sommerfeld_coefficient_mJ_per_K2_per_mol_of_atoms": 0.79, "density_g_per_cm3": 7.68, "volume_Å3_per_atom": 12.45, "magnetic_order": "antiferromagnetic", "kind_of_order_is_decided_in_this_method": false, "net_moment_μB_per_formula_unit": 0.0, "dimensions_of_bonding": 3, "is_polar": true, "nearest_neighbours_Å": {"Co–P": 2.18, "Co–As": 2.27, "Mg–P": 2.68}, "neighbours": {"Mg": "2 P at 2.68 Å, 4 As at 2.79 Å and 4 Co at 2.82 Å [MgP₂As₄ trigonal prism]", "Co1": "5 As (1 at 2.35 and 4 at 2.40 Å) and 6 Co (2 at 2.69 and 4 at 2.77 Å)", "Co2": "4 As (2 at 2.27 and 2 at 2.32 Å) and 6 Co (2 at 2.67 and 4 at 2.75 Å) [CoAs₄ tetrahedron, angles 97 to 113°]", "Co3": "2 P at 2.32 Å, 3 As (1 at 2.40 and 2 at 2.46 Å) and 6 Co at 2.52 to 2.75 Å", "Co4": "1 P at 2.18 Å, 3 As (1 at 2.28 and 2 at 2.35 Å), 6 Co at 2.64 to 2.83 Å and 2 Mg at 2.82 Å [CoPAs₃ tetrahedron, angles 95 to 114°]", "As1": "9 Co (2 at 2.32, 5 at 2.35 and 2 at 2.40 Å)", "As2": "6 Co at 2.27 to 2.46 Å and 2 Mg at 2.79 Å", "P": "6 Co (2 at 2.18 and 4 at 2.32 Å) and 2 Mg at 2.68 Å"}, "shortest_distances_of_other_pairs_Å": {"Mg–Mg": 3.46}, "lowest_mixture_of_other_formulas": [{"formula": "CoAs2", "space_group": "P2_1/c", "share_of_atoms": 0.318, "formation_energy_eV_per_atom": -0.277, "structure_is_from": "the Materials Project"}, {"formula": "Co2P", "space_group": "Fm-3m", "share_of_atoms": 0.273, "formation_energy_eV_per_atom": -0.455, "structure_is_by_analogy": true}, {"formula": "Co", "share_of_atoms": 0.258}, {"formula": "Mg3As2", "space_group": "Ia-3", "share_of_atoms": 0.151, "formation_energy_eV_per_atom": -0.794, "structure_is_from": "the Materials Project"}], "energy_above_that_mixture_meV_per_atom": 78}, "structure": {"cell": {"a": 3.465, "b": 6.725, "c": 11.756}, "sites": [["Mg", "2a", 0, 0, 0], ["Co", "2a", 0, 0, 0.4527], ["Co", "2b", 0.5, 0, 0.7841], ["Co", "4d", 0, 0.1871, 0.2507], ["Co", "4e", 0.5, 0.2108, 0.5916], ["As", "2a", 0, 0, 0.6528], ["As", "4e", 0.5, 0.2282, 0.398], ["P", "2b", 0.5, 0, 0.1745]], "relaxed_in": "r²SCAN", "before_relaxation": {"source": "a calculated one from the Open Quantum Materials Database", "space_group": "Amm2", "cell": {"a": 3.442, "b": 6.78, "c": 11.783}, "sites": [["Mg", "2a", 0, 0, 0], ["Co", "2a", 0, 0, 0.4571], ["Co", "2b", 0.5, 0, 0.7904], ["Co", "4d", 0, 0.1867, 0.2538], ["Co", "4e", 0.5, 0.2123, 0.5937], ["As", "2a", 0, 0, 0.6574], ["As", "4e", 0.5, 0.2225, 0.3986], ["P", "2b", 0.5, 0, 0.1799]]}}, "notes_on_the_results": {"notes": ["Through its 4 As and 2 P, Mg shares faces with 2 Mg, edges with 12 Co, and corners with 12 Co. Through its 3 to 5 As and 0 to 2 P, each Co shares edges with 2 Mg and 6 to 8 Co, and corners with 0 to 4 Mg and 12 to 14 Co (Co–As/P–Co 95 to 144°).", "The formation energy is relative to hcp Mg, ferromagnetic fcc Co (lower in r²SCAN than its usual form), black As (not its usual form) and black P (measured enthalpies usually start from red P or else from white P, which lies higher).", "The Co₂P in the mixture lies 50 meV per atom below a measured form, which is in space group Pnma (COD 9009202).", "The magnetic order is undecided, since the lowest states are too close to rank with confidence."]}, "run_times": {"relaxation_and_ground_state": ["The learned potential PET-OMat, first guess at the structure, which DFT may not use (11 atoms): 7 s on 4 vCPUs (Intel Xeon).", "r²SCAN single point, 8 runs (11 atoms): from 21 s (240 k-points, light settings) to 72 s (240 k-points, spin-polarised, light settings) on 4 vCPUs (Intel Xeon), summing to 6.5 min.", "r²SCAN single point, 20 runs (spin-polarised): from 12 s (11 atoms, 240 k-points, light settings) to 57 s (22 atoms, 135 k-points, light settings) on 16 vCPUs, summing to 9.7 min.", "r²SCAN relaxation, 2 runs (spin-polarised, 6 steps): 33 s (11 atoms, 288 k-points) and 40 s (22 atoms, 162 k-points) on 16 vCPUs (AMD EPYC).", "r²SCAN single point with band energies (22 atoms, 300 k-points, bands at 167 k-points, spin-polarised): 1.9 min on 16 vCPUs (AMD EPYC).", "Together these used 3.9 vCPU-hours."]}}